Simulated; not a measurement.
{"formula": "K2Zn2Si8O19", "space_group": "C2", "property": "effective masses", "method": {"name": "r²SCAN without spin–orbit coupling or phonons, as the bare bands' conductivity masses, averaged over each edge's carriers at 300 K", "program": "The DFT code and BoltzTraP2 26.3.1", "known_error": "We have no test on bands as narrow as its holes', whose masses depend strongly on the functional, and whose real carriers often hop as small polarons, while in our tests the electrons' masses of 12 semiconductors were 8% off HSE06's."}, "notes": ["A carrier's mass is the harmonic mean over directions.", "The distance to the next band is the least at one k-point, among the states within 0.1 eV of the edge.", "Values are capped at 50 mₑ. A heavier mass is only rough, and the interpolation's noise can make it far too light.", "Coordinates of k are in the reciprocal axes of the conventional cell.", "The remaining notes are on the crystal's structure and ground state.", "The gap in r²SCAN is typically 20 to 30% too narrow, by our tests."], "structure": {"cell": {"a": 13.776, "b": 5.075, "c": 12.457, "beta": 107.15}, "sites": [["K", "4c", 0.123, 0, 0.1475], ["Zn", "4c", 0.1997, 0.037, 0.9115], ["Si", "4c", 0.0029, 0.6689, 0.6667], ["Si", "4c", 0.073, 0.5286, 0.9246], ["Si", "4c", 0.1255, 0.18, 0.4263], ["Si", "4c", 0.2051, 0.9453, 0.6601], ["O", "2a", 0, 0.6294, 0], ["O", "4c", 0.0138, 0.6412, 0.7988], ["O", "4c", 0.0345, 0.3933, 0.3963], ["O", "4c", 0.0822, 0.8937, 0.3789], ["O", "4c", 0.0824, 0.2159, 0.9288], ["O", "4c", 0.1075, 0.7524, 0.6447], ["O", "4c", 0.1771, 0.1647, 0.5601], ["O", "4c", 0.1821, 0.6781, 0.9661], ["O", "4c", 0.2061, 0.2558, 0.3603], ["O", "4c", 0.244, 0.072, 0.7816]], "relaxed_in": "r²SCAN", "starting_structure": "a calculated one from the Materials Project"}, "values": {"electron_mass_mₑ": 0.55, "electron_masses_by_direction_mₑ": {"at 4° from the normal to the ab plane": 0.61, "across that direction": 0.53}, "electron_density_of_states_mass_mₑ": 0.54, "effective_density_of_conduction_states_at_300_K_per_cm3": 1e+19, "conduction_bottom_at": "Γ", "distance_to_the_next_conduction_band_eV": 1.36, "hole_mass_mₑ": 11, "hole_masses_by_direction_mₑ": {"along b": 3.9, "at 5° from a": "over 50", "at 5° from the normal to the ab plane": "over 50"}, "hole_density_of_states_mass_mₑ": 15, "effective_density_of_valence_states_at_300_K_per_cm3": 1.4e+21, "valence_top_at": "near k = (1, 0.33, 0)", "distance_to_the_next_valence_band_eV": 0.01}, "ground_state": {"method": "r²SCAN", "program": "dft", "energy_above_hull_meV_per_atom": 0, "magnetic_order": "none"}, "notes_on_the_results": {"notes": ["Holes, whose edge lies at a point near k = (1, 0.33, 0): 3.89 mₑ along b, 68 at 5° from a and 270 at 5° from the normal to the ab plane, with a harmonic mean of 10.9. Their density-of-states mass, with all bands and valleys, is 14.5 mₑ. At the edge's own wavevector, the next band lies 0.16 eV lower. Among the states within 0.1 eV of the edge, that vertical distance falls to about 0.01 eV."]}, "run_times": {"this_property": ["r²SCAN single point with band energies, 5 runs (31 atoms, 30 k-points): from 22 s (bands at 39 k-points) to 75 s (bands at 320 k-points) on 16 vCPUs (AMD EPYC), summing to 4.6 min.", "r²SCAN single point with band energies (31 atoms, 30 k-points, bands at 1 k-point): 26 s on 4 vCPUs (AMD EPYC).", "BoltzTraP2, band interpolation and Boltzmann transport (31 atoms, 6 bands, 517 irreducible k-points): 4 s on 4 vCPUs (Intel Xeon).", "Together these used 75 vCPU-minutes."]}}